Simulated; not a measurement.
{"series": "A metal's adatom takes a ligand from the terrace and desorbs (the element that it takes: F; the atoms of that element that it already has: 2; its other ligands, which are O atoms: 0; the atoms of that element on the cell's terrace: 4)", "what_changes": "the metal and its face", "about": "These values are gathered from the members' own records, and the series may have further members that aren't given here. A pair of members is compared in the methods that have both. The methods disagree on it if two put it in opposite orders, each by more than any stated margin, and it's otherwise too close to tell if one is within that margin. Signs are counted likewise. A percentage is null where the mean size is within the margin. Agreement between methods doesn't show that they're right.", "quantities": [{"quantity": "the barrier to the ligand's uptake, from the lowest earlier minimum, in eV"}, {"quantity": "the reaction energy of the ligand's uptake, to the lowest adsorbed product found, in eV", "methods_and_checks": [{"for": ["Al on Al(111)", "Al on NiAl(110)", "Al on RuAl(110)", "Au on Au(111)", "Ir on Ir(111)", "Mo on Mo(110)", "Nb on Nb(110)", "Pt on Pt(111)", "Re on Re(0001)", "Ru on Ru(0001)", "Ru on RuAl(110)", "Ta on Ta(110)", "W on W(110)"], "about": "Plane-wave PAW DFT on slabs in the DFT code, with no zero-point terms. A learned potential proposed the structures, r²SCAN+rVV10 converged them, and any other method is a single point on those. This sort of step hasn't been checked against measurements. In a related check of 14 measured bonds of H, O, Cl and I atoms to metals, r²SCAN+rVV10 overbound by a mean 12% (28% in the four with a halogen), where RPBE erred by 5%. RPBE has no dispersion term, so can put a state that dispersion binds, as it does a large adsorbed molecule, far too high. The methods' agreement is therefore also counted without it."}, {"for": ["Rh on Rh(111)", "Ru on Ru(10-10)", "Ti on Ti(0001)"], "about": "Plane-wave PAW DFT on slabs in the DFT code, with no zero-point terms. A learned potential proposed the structures, r²SCAN+rVV10 converged them, and any other method is a single point on those. This sort of step hasn't been checked against measurements. In a related check of 14 measured bonds of H, O, Cl and I atoms to metals, r²SCAN+rVV10 overbound by a mean 12% (28% in the four with a halogen), where RPBE erred by 5%. The methods' agreement is therefore also counted without them."}], "agreement": {"margin": 0.03, "rev-vdW-DF2 against r²SCAN+rVV10": {"on_each_pair's_order": {"agree": 110, "disagree": 1, "too_close_to_tell": 9}, "mean_difference": -0.0737, "mean_absolute_difference_as_percent_of_the_mean_size": 22.1}, "RPBE against r²SCAN+rVV10": {"on_each_pair's_order": {"agree": 102, "disagree": 7, "too_close_to_tell": 11}, "mean_difference": -0.19, "mean_absolute_difference_as_percent_of_the_mean_size": 49.0}}}, {"quantity": "the desorption energy of the lowest adsorbed product found, in eV", "methods_and_checks": [{"for": ["Al on Al(111)", "Al on NiAl(110)", "Al on RuAl(110)", "Au on Au(111)", "Ir on Ir(111)", "Mo on Mo(110)", "Nb on Nb(110)", "Pt on Pt(111)", "Re on Re(0001)", "Ru on Ru(0001)", "Ru on RuAl(110)", "Ta on Ta(110)", "W on W(110)"], "about": "Plane-wave PAW DFT on slabs in the DFT code, with no zero-point terms. A learned potential proposed the structures, r²SCAN+rVV10 converged them, and any other method is a single point on those. This sort of step hasn't been checked against measurements. In a related check of 14 measured bonds of H, O, Cl and I atoms to metals, r²SCAN+rVV10 overbound by a mean 12% (28% in the four with a halogen), where RPBE erred by 5%. RPBE has no dispersion term, so can put a state that dispersion binds, as it does a large adsorbed molecule, far too high. The methods' agreement is therefore also counted without it."}, {"for": ["Rh on Rh(111)", "Ru on Ru(10-10)", "Ti on Ti(0001)"], "about": "Plane-wave PAW DFT on slabs in the DFT code, with no zero-point terms. A learned potential proposed the structures, r²SCAN+rVV10 converged them, and any other method is a single point on those. This sort of step hasn't been checked against measurements. In a related check of 14 measured bonds of H, O, Cl and I atoms to metals, r²SCAN+rVV10 overbound by a mean 12% (28% in the four with a halogen), where RPBE erred by 5%. The methods' agreement is therefore also counted without them."}], "agreement": {"margin": 0.03, "all methods but RPBE": {"on_each_pair's_order": {"agree": 111, "disagree": 7, "too_close_to_tell": 2}}, "all methods": {"on_each_pair's_order": {"agree": 110, "disagree": 8, "too_close_to_tell": 2}}, "rev-vdW-DF2 against r²SCAN+rVV10": {"on_each_pair's_order": {"agree": 111, "disagree": 7, "too_close_to_tell": 2}, "mean_difference": -0.222, "mean_absolute_difference_as_percent_of_the_mean_size": 6.7}, "RPBE against r²SCAN+rVV10": {"on_each_pair's_order": {"agree": 113, "disagree": 5, "too_close_to_tell": 2}, "mean_difference": -1.39, "mean_absolute_difference_as_percent_of_the_mean_size": 35.8}}}, {"quantity": "the reaction energy, to the product in the gas, in eV", "methods_and_checks": [{"for": ["Al on Al(111)", "Al on NiAl(110)", "Al on RuAl(110)", "Au on Au(111)", "Ir on Ir(111)", "Mo on Mo(110)", "Nb on Nb(110)", "Pt on Pt(111)", "Re on Re(0001)", "Ru on Ru(0001)", "Ru on RuAl(110)", "Ta on Ta(110)", "W on W(110)"], "about": "Plane-wave PAW DFT on slabs in the DFT code, with no zero-point terms. A learned potential proposed the structures, r²SCAN+rVV10 converged them, and any other method is a single point on those. This sort of step hasn't been checked against measurements. In a related check of 14 measured bonds of H, O, Cl and I atoms to metals, r²SCAN+rVV10 overbound by a mean 12% (28% in the four with a halogen), where RPBE erred by 5%. RPBE has no dispersion term, so can put a state that dispersion binds, as it does a large adsorbed molecule, far too high. The methods' agreement is therefore also counted without it."}, {"for": ["Rh on Rh(111)", "Ru on Ru(10-10)", "Ti on Ti(0001)"], "about": "Plane-wave PAW DFT on slabs in the DFT code, with no zero-point terms. A learned potential proposed the structures, r²SCAN+rVV10 converged them, and any other method is a single point on those. This sort of step hasn't been checked against measurements. In a related check of 14 measured bonds of H, O, Cl and I atoms to metals, r²SCAN+rVV10 overbound by a mean 12% (28% in the four with a halogen), where RPBE erred by 5%. The methods' agreement is therefore also counted without them."}]}]}